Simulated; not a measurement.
{"formula": "C9H14N2O2S", "space_group": "P-1", "property": "orbital make-up of the electronic states", "method": {"name": "r²SCAN+rVV10, with Löwdin's projections of the states", "program": "our DFT code", "known_error": "In our tests on 61 crystals, our DFT code and VASP agreed within 0.05 eV on a centre and 1 point on a share nine times in ten, but another choice of orbitals often changes a share by 10 to 60% of itself, and typically moves a centre by 0.1 eV, or by 0.3 for an early metal's d and 0.7 for a metal's p."}, "notes": ["Our DFT code projects the states on free atoms' orbitals, made orthogonal by Löwdin's method, and our own script averages over energy, so counts and shares are approximate.", "A shell's centre is the mean energy of the middle 80% of its filled states, over all its element's atoms, and its marks are the means around their 10% and 90% points. Its count includes its share of the bonds, so a formally empty shell has one too.", "Energies are from the valence-band top, and states are counted down to −12 eV. A shell may have gaps between its marks, so its centre is a mean and needn't be a level. Weight in a distant band can pull a mark far out, and the centre too.", "The shares of the highest filled and the lowest empty state are means over any states that are degenerate with them. Those within 0.3 eV can differ, since a flatter band nearby can outweigh that state.", "The rest of the states lies in shells that aren't named, such as most elements' outer s, or in no orbital, as between the atoms.", "The remaining notes are on the crystal's structure and ground state.", "In a crystal of molecules, the gap in r²SCAN+rVV10 was typically 35 to 45% narrower than by G₀W₀ in our tests."], "caution": "Some of these results are doubtful; see the notes after them.", "values": {"filled_shells": {"C 2p": {"electrons_per_atom": 2.7, "centre_eV": -5.32, "lower_mark_eV": -9.3, "upper_mark_eV": -2.4}, "H 1s": {"electrons_per_atom": 0.7, "centre_eV": -5.56, "lower_mark_eV": -10.6, "upper_mark_eV": -2.9}, "O 2p": {"electrons_per_atom": 4.5, "centre_eV": -4.25, "lower_mark_eV": -8.7, "upper_mark_eV": -1.6}, "N 2p": {"electrons_per_atom": 3.7, "centre_eV": -6.14, "lower_mark_eV": -10.9, "upper_mark_eV": -0.8}, "S 3p": {"electrons_per_atom": 4.4, "centre_eV": -1.18, "lower_mark_eV": -4.8, "upper_mark_eV": -0.2}}, "shares_within_0.3_eV_of_the_valence_band_top_percent": {"S 3p": 46, "C 2p": 29, "N 2p": 15, "O 2p": 5, "H 1s": 3, "the rest": 2}, "shares_within_0.3_eV_of_the_conduction_band_bottom_percent": {"C 2p": 62, "O 2p": 12, "S 3p": 9, "N 2p": 8, "H 1s": 4, "the rest": 4}, "shares_of_the_highest_filled_state_percent": {"C 2p": 47, "S 3p": 24, "N 2p": 18, "O 2p": 6, "H 1s": 3, "the rest": 2}, "shares_of_the_lowest_empty_state_percent": {"C 2p": 64, "O 2p": 11, "S 3p": 9, "N 2p": 7, "H 1s": 5, "the rest": 4}}, "structure": {"cell": {"a": 7.228, "b": 7.491, "c": 10.176, "alpha": 87.11, "beta": 70.86, "gamma": 72.56}, "sites": [["C", "2i", 0.0572, 0.2837, 0.3964], ["C", "2i", 0.1028, 0.1019, 0.8418], ["C", "2i", 0.1401, 0.7219, 0.5663], ["C", "2i", 0.1699, 0.6055, 0.7881], ["C", "2i", 0.1685, 0.3198, 0.2486], ["C", "2i", 0.1808, 0.2497, 0.4874], ["C", "2i", 0.2274, 0.1468, 0.7011], ["C", "2i", 0.2662, 0.7711, 0.4296], ["C", "2i", 0.3252, 0.1425, 0.1658], ["H", "2i", 0.0326, 0.7802, 0.1096], ["H", "2i", 0.0532, 0.9799, 0.8349], ["H", "2i", 0.0811, 0.4541, 0.0818], ["H", "2i", 0.1781, 0.8941, 0.3914], ["H", "2i", 0.1968, 0.0699, 0.9098], ["H", "2i", 0.2509, 0.0371, 0.1604], ["H", "2i", 0.2509, 0.4206, 0.2493], ["H", "2i", 0.2851, 0.2632, 0.7089], ["H", "2i", 0.3179, 0.6569, 0.3508], ["H", "2i", 0.3582, 0.027, 0.6481], ["H", "2i", 0.3903, 0.6825, 0.6337], ["H", "2i", 0.4019, 0.1765, 0.0602], ["H", "2i", 0.4017, 0.7957, 0.4402], ["H", "2i", 0.4414, 0.0843, 0.2154], ["O", "2i", 0.0953, 0.198, 0.6156], ["O", "2i", 0.3554, 0.2646, 0.4494], ["N", "2i", 0.0201, 0.4048, 0.1768], ["N", "2i", 0.2436, 0.6762, 0.6615], ["S", "2i", 0.3225, 0.5313, 0.8869]], "relaxed_in": "r²SCAN+rVV10", "starting_structure": "a measured one from the Crystallography Open Database"}, "ground_state": {"method": "r²SCAN+rVV10", "program": "our DFT code", "energy_above_hull_meV_per_atom": 143, "magnetic_order": "none"}, "notes_on_the_results": {"notes": ["What a shell has below the lowest energy that is counted, as in the 2s bands of N, O and F, is left out, so its count can be short. That limit may run through a band here, so the marks and centres of H 1s and N 2p may depend on it.", "The remaining notes are on the crystal's structure and ground state.", "Its volume ends 5% smaller than in the measured structure from which it began. The calculation leaves out thermal and zero-point expansion."]}, "run_times": {"this_property": ["Our DFT code, r²SCAN+rVV10 single point with density of states (56 atoms, 48 k-points, 432-point k-mesh for the density of states): 98 s on 16 vCPUs (AMD EPYC)."]}}